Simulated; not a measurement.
{"formula": "ScPt3", "space_group": "Pm-3m", "property": "relaxed structure and ground state", "method": {"name": "r²SCAN", "program": "VASP 6.6.1", "in_general": "The crystal is relaxed with density functional theory in VASP, a plane-wave PAW code, using r²SCAN, a meta-GGA functional, with spin. DFT starts from a learned potential's guess (PET-MAD or PET-OMat) where that lies near the starting structure, and from the starting structure too where the guess goes far. A few collinear magnetic orders are tried wherever a moment survives, and the relaxation keeps the starting symmetry unless such an order lowers it. All this is at 0 K, for perfectly ordered crystals, without zero-point energy, spin–orbit coupling, a Hubbard U or long-range dispersion forces. VASP gives the energies, forces and stresses, and our own optimiser moves the atoms and the cell, with the stress corrected for the finite cutoff."}, "values": {"volume_Å3_per_atom": 15.73, "density_g_per_cm3": 16.63, "formation_energy_eV_per_atom": -1.121, "cohesive_energy_eV_per_atom": 6.37, "band_gap_eV": 0.0, "magnetic_order": "none"}, "structure": {"cell": {"a": 3.978}, "sites": [["Sc", "1a", 0, 0, 0], ["Pt", "3c", 0, 0.5, 0.5]], "relaxed_in": "r²SCAN", "starting_structure": "a measured one from the Crystallography Open Database", "before_relaxation": {"space_group": "Pm-3m", "cell": {"a": 3.954}, "sites": [["Sc", "1a", 0, 0, 0], ["Pt", "3c", 0, 0.5, 0.5]]}}, "measured": ["Measured at an unlisted temperature: a = 3.954 Å (Bronger, Journal of the Less-Common Metals 12, 63, 1967; COD 1523300). The relaxed volume is 1.8% larger."], "notes_on_the_results": {"notes": ["Relaxed ScPt₃: space group Pm-3m, 4 atoms in the primitive cell, 15.73 Å³ per atom, 16.63 g/cm³", "Neighbours: Sc has 12 Pt at 2.81 Å [cuboctahedron]. Pt has 4 Sc at 2.81 Å and 8 Pt at 2.81 Å [cuboctahedron]. The shortest Sc–Sc distance is 3.98 Å.", "Formation energy: −1.121 eV per atom, from hcp Sc (space group P6_3/mmc, ferromagnetic in r²SCAN, unlike the real metal; the moments lower it by about 40 meV per atom) and fcc Pt (space group Fm-3m).", "Cohesive energy: 6.37 eV per atom, from free atoms. The elements' own are Sc 4.02, Pt 5.65. These all leave out spin–orbit coupling, which usually lowers a free atom's energy more than a bound one's, and so would probably lower the crystal's cohesive energy by up to about 0.41 eV per atom.", "Magnetism: no moments. No lower state came from starting with parallel spins.", "Band gap (r²SCAN): none, so it is a metal. The density of states at the Fermi level, averaged over about 0.1 eV, is 0.72 per eV per atom."]}, "run_times": {"this_calculation": ["VASP, r²SCAN single point, 3 runs (4 atoms, light settings): from 68 s (500 k-points) to 2.3 min (500 k-points, spin-polarised) on 4 vCPUs (AMD EPYC), summing to 4.6 min.", "The learned potential PET-OMat, finite-difference Hessian to precondition DFT's relaxation, 2 runs (4 atoms): 8 to 10 s each on 4 vCPUs.", "VASP, r²SCAN relaxation (4 atoms, 500 k-points, 2 steps): 3.4 min on 4 vCPUs (AMD EPYC).", "VASP, r²SCAN relaxation (4 atoms, 2,048 k-points, 2 steps): 1.9 min on 16 vCPUs (Intel Xeon).", "VASP, r²SCAN single point with band energies (4 atoms, 686 k-points, bands at 100 k-points): 2.6 min on 4 vCPUs (AMD EPYC).", "Together these used 73 vCPU-minutes."]}}